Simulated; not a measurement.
{"defect": "a dangling bond on As, backed by one As, one Ga and one In", "passivant": "SH", "place": "1.3 Å into the In₀.₅Ga₀.₅As from interface 2, the lower As-terminated (001) face of In₀.₅Ga₀.₅As under Al₂O₃", "stack": "Al₂O₃ on As-terminated In₀.₅Ga₀.₅As(001)", "series": ["one dangling bond's passivants (at H108, a dangling bond on As, backed by one As, one Ga and one In) in a stack of Al₂O₃ on As-terminated In₀.₅Ga₀.₅As(001), by the passivant", "SH on the dangling bonds in a stack of Al₂O₃ on As-terminated In₀.₅Ga₀.₅As(001)"], "model": "The clean cell has 247 atoms and is 11.8 × 11.7 Å in the plane. It repeats 20 Å of In₀.₅Ga₀.₅As and 12 Å of amorphous Al₂O₃, with no vacuum. The cell is a periodic stack of 20 Å of In₀.₅Ga₀.₅As(001), at its own r²SCAN lattice in the plane, and 12 Å of amorphous Al₂O₃, of about 3.2 g/cm³. The alloy is ordered, with In and Ga in alternate planes that are normal to the interface. The channel's two faces have 13 As–Al and 4 As–H bonds, and 4 As–As between their own atoms. The film has just enough oxygen to close every shell. The learned potentials NEP89 and PET-MAD melted the film and cooled it over about 110 ps, with restraints that kept the faces' chosen bonds, the layers and a small dipole, and kept it from crystallising. It was chosen from several such quenches for a clean gap and a weak field in the channel, in r²SCAN. r²SCAN made and undid 12 defects in it, to let it settle, and relaxed its atoms and its period. A real interface has many local structures, and this is only one model. Its faces' As was allowed to bond to the film's metal but not to O, which sets a large dipole. Seven As atoms there are threefold. In HSE06 the film's bands, and probably its defects' levels with them, lie 1.7 eV lower against the channel than on a cation-terminated (001) face, and the barrier for electrons is 1.1 eV in place of 2.8. Measured barriers are nearer the latter.", "method": "Plane-wave PAW DFT in our DFT code, with waves that fade out about a cutoff of 510 eV and end at 561, the one k-point (¼, ¼, ¼) and 0.01 eV of Gaussian smearing. The meta-GGA r²SCAN and the screened hybrid HSE06 each relaxed all the atoms, at a fixed lattice. The learned potential PET-MAD, which knows no charge, relaxed 11 starts of the bare defect and 54 with the passivant, and proposed their forms. Rough neutral single points, and then the relaxed states' orbitals, suggested which charges could be stable with the Fermi level between about -1.6 and 1.9 eV on HSE06's scale below. No charge past ±4 was tried, nor past ±2 in a cell that differs from the clean one only by an O atom or an added H. r²SCAN relaxed the likeliest forms, and any that were built by rule, with the charge +1, 0 or −1 when bare and 0, −1, −2, −3 or −4 with the passivant. In each charge that the passivated one held, it also relaxed any new form among the lowest two that another learned potential found from those forms and 32 or more distortions. For the passivated defect that search had two rounds, whose starts and forms are counted together, repeats included. The second had more and other distortions, and handed up to twice as many forms to r²SCAN. HSE06 relaxed the lowest of them, and further starts. Each charge's lowest state was then solved again with a free spin and a search for lower electronic states. A charge counts only if it stays at the defect, and its periodic images are removed by this study's own solution of Komsa and Pasquarello's model for layered dielectrics. The single points are only of the charges that HSE06 holds. So small a cell can't show a shallow level. A layer's band edges are calculated apart, in the same functional on a k-mesh, and lined up by the potential at its inner atoms. They are the bulk material's, and lack a thin layer's confinement, though a monolayer's are those of the lone sheet. A crystal's have r²SCAN's shift from spin–orbit coupling, which nothing else has, and a glass's lie in the tails of its bands. No energy has vibrations or temperature.", "known_errors": "Against 10 measured activation energies of H₂'s reaction with dangling bonds and of the H's loss, with zero-point terms, HSE06 was 0.35 eV off on average (16% of their size). That missed our marks, but beat predicting no change between like cases. The others' mean misses were: HISS 0.36 eV (17%), r²SCAN 0.39 eV (18%). At the Si and Ge of a channel, its barriers counted from H₂ in the gas were on average 0.33 eV too low (21%), and its energies to free an H atom 0.48 eV too high (18%). Some of the measured barriers count from H₂ dissolved in the oxide, which could move that first error by 0.1 eV (6%) either way. Those are all in Si, SiGe, SiC or SiO₂, and no other material's, passivant's or step's energy was checked. r²SCAN's anharmonic X–H stretches were on average 2.6% from 12 measured ones, some of them on free surfaces. That failed our check, as it did no better between like cases than predicting no change. Against 10 measured levels of dangling bonds at Si and SiC under SiO₂, HSE06 was 0.58 eV off on average (28% of the gap). That failed our check, as it did no better between like cases than predicting no change. On Si its +1/0 levels were on average 0.31 eV too low (28%), and its 0/−1 levels 0.13 eV too high (12%). On SiC those of a C adatom over a second-layer C, which may not be the measured centre, were 2.01 eV too high (62%). Against 46 measured levels of main-group defects in bulk crystals, placed in the middle of such stacks' channels, HSE06 gave a value for 43, and was 0.13 eV off on average (7% of the gap). That missed our marks, but beat predicting no change between like cases. Against 24 measured levels of transition metals placed likewise, HSE06 was 0.18 eV off on average (13% of the gap). That passed our check. Against 9 measured levels in insulators, which are less surely assigned, HSE06 gave a value for 7, and was 0.54 eV off on average (8% of the insulator's calculated gap), mostly too low. That missed our marks, but beat predicting no change between like cases. Against 36 measured valence offsets at insulators, HSE06 was 0.73 eV off on average (36% of their size), mostly too low. That missed our marks, but beat predicting no change between like cases. HSE06's isotropic hyperfine couplings were a median of 22% from 9 measured ones. That missed our marks, but beat predicting no change between like cases. This stack's HSE06 barrier for holes from In₀.₅Ga₀.₅As into amorphous Al₂O₃, as a mean over its interfaces, is 1.17 eV (44%) over one laboratory's measurement. This stack's HSE06 barrier for electrons from the valence edge of In₀.₅Ga₀.₅As into amorphous Al₂O₃, as a mean over its interfaces, is 1.76 eV (52%) under the median of 2 laboratories' measurements. A 4×4 k-mesh moved r²SCAN's formation energies of seven defects by up to 0.03 eV (about 1%) in a stack on Si that is 12 Å wide, and a Si vacancy's by 0.18 eV (about 5%) in one of 11 Å. The search for forms had one round unless the method says two, and it can miss a lower one, above all in a glass. After one round, a harder search put some charge over 0.1 eV lower in r²SCAN in 18 of 70 random defects, by 0.55 eV on average (19% of those formation energies) and up to 1.3. After two, a third round did so in 8 of 50 others, by 0.47 eV on average (23% of those formation energies) and up to 1.0. A state with fewer than two unpaired electrons had our DFT code's light search for lower electronic states, and its standard one lowered none of 180 such states. In 139 defects, VASP's r²SCAN levels on the same structures differed by 0.02 eV on average (0.8% of the first layer's HSE06 gap). In 73 cases drawn at random, a wider search from another seed found a passivated form over 0.1 eV lower in r²SCAN for 21, by up to 3.44 eV (74% of its binding energy). In 69 cases, VASP's r²SCAN binding energy on the same structures differed by 0.03 eV on average (0.5%).", "notes": ["The stack was built round an H atom at this site, so a larger passivant may have less room than one that was there as the insulator grew.", "In each charge the search preferred forms in which the passivant stays as a cap on that atom. One with other bonds can be lower.", "In HSE06 the passivant isn't only a cap, as it also bonds to other atoms: in charge 0, Al182. Such a charge's energies aren't those of one bond.", "In HSE06's charge −1 the passivant has left the defect's own atoms, and bonds to Al147 and Al182.", "In HSE06's charge −2 the passivant has left the defect's own atoms, and bonds to Al147 and Al182.", "Where a charge has rebonded, that goes into its binding and reaction energies too.", "At a level outside the gap of In₀.₅Ga₀.₅As, one of the two charges would in time give its carrier to those bands. It stays at the defect here, since this thin cell's gap is wider or its own atoms hold it.", "Bare: In HSE06's charge +1 every held start rebonded, so that the defect left the site at which it was made, or spread into the glass. A level to a charge that stayed includes that rearrangement, which needn't be undone when the carrier returns.", "With the passivant: In HSE06's charge −1 and −2 every held start rebonded, so that the defect left the site at which it was made, or spread into the glass. A level to a charge that stayed includes that rearrangement, which needn't be undone when the carrier returns.", "With the passivant: In r²SCAN charge 0 lies 0.73 eV lower, by its relaxation alone, once the defect has moved to a site nearby, which isn't counted here.", "With the passivant: In charge −1 it lies 0.2 Å into the In₀.₅Ga₀.₅As from interface 2, the lower As-terminated (001) face of In₀.₅Ga₀.₅As under Al₂O₃.", "With the passivant: In charge −2 it lies 0.3 Å into the In₀.₅Ga₀.₅As from interface 2, the lower As-terminated (001) face of In₀.₅Ga₀.₅As under Al₂O₃."], "conventions": "Edges, levels and orbitals count from each functional's own valence edge of In₀.₅Ga₀.₅As, where that layer comes nearest to the bare defect. A built-in field makes that edge vary with depth, which moves any energy that changes the charge. A binding energy is what it takes to remove the passivant, and a reaction energy is negative where passivation gives energy off. A solid element has its r²SCAN structure, a dense k-mesh, and no spin unless it's Cr, Mn, Fe, Co or Ni. An energy at an edge or at mid-gap has the Fermi level there in In₀.₅Ga₀.₅As, and each defect in its lowest held charge. Atoms keep their numbers in the clean stack, added ones follow those, and z runs across the layers. Each near atom is at its periodic image nearest the defect, so a bond may cross the cell's edge. An IAO charge is an atom's charge in our DFT code's intrinsic atomic orbitals.", "band_edges_eV": {"HSE06": {"In₀.₅Ga₀.₅As": {"valence": 0.0, "conduction": 0.52}, "amorphous Al₂O₃": {"valence": -3.58, "conduction": 1.86}}, "HISS": {"In₀.₅Ga₀.₅As": {"valence": 0.0, "conduction": 0.84}, "amorphous Al₂O₃": {"valence": -4.18, "conduction": 2.33}}, "TASK": {"In₀.₅Ga₀.₅As": {"valence": 0.0, "conduction": 0.83}, "amorphous Al₂O₃": {"valence": -3.32, "conduction": 2.8}}, "r²SCAN": {"In₀.₅Ga₀.₅As": {"valence": 0.0, "conduction": 0.19}, "amorphous Al₂O₃": {"valence": -2.95, "conduction": 1.43}}, "G₀W₀ from HSE06, in the bulk crystal, on HSE06's scale, with no like correction to the defect's levels": {"known_error": "G₀W₀'s edges aren't shown to be better than the hybrids'. It has no vertex terms or vibrations, its gap of Si is 1.41 eV, or 26% over the 1.12 measured at room temperature, and a start from r²SCAN made seven crystals' gaps 6 to 15% narrower.", "In₀.₅Ga₀.₅As": {"valence": -0.53, "conduction": 0.14}}}, "binding_energy_eV": {"against a free SH radical": {"with both in charge 0": {"HSE06": 2.08, "HISS": 2.08}, "with both in charge −1": {"HSE06": 1.23, "HISS": 1.27, "r²SCAN": 1.39}, "at the valence edge": {"HSE06": 1.91, "HISS": 2.02, "r²SCAN": 1.86}, "at mid-gap": {"HSE06": 1.65, "HISS": 1.61, "r²SCAN": 1.76}, "at the conduction edge": {"HSE06": 1.39, "HISS": 1.41, "r²SCAN": 1.67}}}, "reaction_energy_at_mid-gap_eV": {"exchanging atoms with orthorhombic S₈ and H₂ molecules": {"HSE06": -0.3, "HISS": -0.38, "r²SCAN": -0.32}, "from H₂S, giving off 1/2 H₂": {"HSE06": 0.12, "HISS": 0.12, "r²SCAN": -0.04}}, "effect on the gap of In₀.₅Ga₀.₅As": {"bare, it has the charge −1 across the gap, as a fixed charge or an ionised acceptor; with the passivant, it is neutral across the gap": ["HSE06", "r²SCAN"], "bare, it has a deep level in the gap, with a charge that has rebonded; with the passivant, it has a deep level in the gap, with a charge that has rebonded": ["HISS"], "bare, it has the charge −1 across the gap, as a fixed charge or an ionised acceptor; with the passivant, it has a deep level in the gap, with a charge that has rebonded": ["TASK"]}, "lowest_held_charges_as_the_Fermi_level_rises_through_that_gap": {"bare": {"HSE06": ["−1"], "HISS": ["+1", "−1"], "TASK": ["−1"], "r²SCAN": ["−1"]}, "passivated": {"HSE06": ["0"], "HISS": ["0", "−2"], "TASK": ["0", "−2"], "r²SCAN": ["0"]}}, "charge_transition_levels_eV": {"bare": {"+1/0, which are never the lowest together in HSE06": {"HSE06": 0.0, "HISS": 0.05, "TASK": -0.36}, "+1/−1": {"HSE06": -0.08, "HISS": 0.01, "TASK": -0.38}, "0/−1, which are never the lowest together in HSE06": {"HSE06": -0.17, "HISS": -0.04, "TASK": -0.4}}, "passivated": {"0/−1, which are never the lowest together in HSE06": {"HSE06": 0.68, "HISS": 0.76, "TASK": 0.64, "r²SCAN": 0.46}, "0/−2": {"HSE06": 0.58, "HISS": 0.73, "TASK": 0.51, "r²SCAN": 0.38}, "−1/−2, which are never the lowest together in HSE06": {"HSE06": 0.49, "HISS": 0.7, "TASK": 0.38, "r²SCAN": 0.29}}}, "agreement_of_the_functionals": {"spread_of_the_binding_energy_at_mid-gap": "0.15 eV, or 9% of HSE06's binding energy", "all_give_the_reaction_with_the_elements_one_sign": true}, "bare_at_mid-gap_in_HSE06": [{"charge": "−1", "net_spin_moment_mu_B": 0, "atoms": [{"atom": "As8", "bonds_angstrom": {"Ga14": 2.493, "As7": 2.5, "In11": 2.626}, "bond_angles_degrees": [95.3, 101.2, 108.5], "iao_charge": -0.14, "iao_charge_in_the_clean_stack": 0.1}], "largest_move_of_a_host_atom_angstrom": {"within 5 Å": 0.44, "beyond": 0.08}, "included_correction_for_periodic_images_eV": 0.05}], "passivated_in_HSE06": [{"charge": "0", "net_spin_moment_mu_B": 0, "atoms": [{"atom": "S248", "bonds_angstrom": {"H249": 1.348, "As8": 2.286, "Al182": 2.532}, "bond_angles_degrees": [101.5, 108.0, 134.7], "iao_charge": -0.07}, {"atom": "H249", "bonds_angstrom": {"S248": 1.348}, "iao_charge": 0.13}, {"atom": "As8", "bonds_angstrom": {"S248": 2.286, "As7": 2.499, "Ga14": 2.605, "In11": 2.703}, "bond_angles_degrees": [86.2, 102.7, 109.2, 117.1, 117.8, 120.5], "iao_charge": 0.15, "iao_charge_in_the_clean_stack": 0.1}], "new_bonds_angstrom": {"As8–S248": 2.29, "Al182–S248": 2.53, "S248–H249": 1.35}, "largest_move_of_a_host_atom_angstrom": {"within 5 Å": 1.38, "beyond": 0.15}, "included_correction_for_periodic_images_eV": -0.01, "near_atoms_angstrom": {"S248": [0.25, 0.56, -0.52], "H249": [1.07, -0.5, -0.51], "As8": [-1.32, -0.06, 1.03], "In11": [0.73, -1.23, 2.36], "Al182": [0.15, 1.47, -2.88], "O156": [-0.1, -2.49, -2.21], "O241": [-1.5, 1.93, -2.37], "O167": [-2.12, -0.75, -2.59], "As7": [-2.8, -2.0, 0.48], "As3": [1.55, -3.22, 0.74], "O159": [1.87, 1.87, -2.6], "Ga14": [-2.46, 2.07, 1.99], "O136": [0.73, -0.03, -3.77], "Al233": [-2.83, 0.8, -2.76], "O131": [3.18, -0.82, -2.35], "Al118": [1.32, -3.53, -1.69], "Al173": [0.21, -1.73, -3.81], "As4": [4.37, -0.38, 0.87], "Al124": [2.55, 0.31, -3.66], "Al218": [4.49, 0.0, -1.46], "As23": [-3.66, 0.41, 3.43]}}, {"charge": "−1", "net_spin_moment_mu_B": 1, "atoms": [{"atom": "S248", "bonds_angstrom": {"H249": 1.346, "Al182": 2.456, "Al147": 2.531}, "bond_angles_degrees": [78.2, 88.8, 97.1], "iao_charge": -0.21}, {"atom": "H249", "bonds_angstrom": {"S248": 1.346}, "iao_charge": 0.11}, {"atom": "As8", "bonds_angstrom": {"As7": 2.479, "Ga14": 2.504, "In11": 2.656}, "bond_angles_degrees": [94.6, 104.6, 109.8], "iao_charge": -0.17, "iao_charge_in_the_clean_stack": 0.1}, {"atom": "As1", "bonds_angstrom": {"Ga10": 2.428, "Al130": 2.459, "In9": 2.734}, "bond_angles_degrees": [107.2, 116.7, 135.6], "iao_charge": -0.18, "iao_charge_in_the_clean_stack": -0.43}, {"atom": "O187", "bonds_angstrom": {"Al189": 1.753, "Al184": 1.765, "Al230": 1.958}, "bond_angles_degrees": [96.9, 108.5, 154.6], "iao_charge": -0.9, "iao_charge_in_the_clean_stack": -0.89}, {"atom": "Al194", "bonds_angstrom": {"O206": 1.689, "O181": 1.757, "O110": 1.768, "O221": 1.89}, "bond_angles_degrees": [97.9, 102.8, 103.5, 107.8, 113.5, 128.8], "iao_charge": 1.35, "iao_charge_in_the_clean_stack": 1.32}], "new_bonds_angstrom": {"Al118–O183": 2.0, "Al147–S248": 2.53, "O167–Al173": 1.95, "Al182–S248": 2.46, "O187–Al230": 1.96, "S248–H249": 1.35}, "broken_bonds_angstrom": {"O187–Al194": 2.62}, "largest_move_of_a_host_atom_angstrom": {"within 5 Å": 0.98, "beyond": 0.66}, "hirshfeld_spins": {"As1": 0.65}, "hyperfine_couplings_MHz": [{"atom": "As1", "isotope": "As-75", "isotropic": 82.4, "principal_values": [-146.8, -140.5, 534.4]}, {"atom": "As18", "isotope": "As-75", "isotropic": 115.8, "principal_values": [103.6, 106.7, 137.0]}, {"atom": "In29", "isotope": "In-115", "isotropic": 77.0, "principal_values": [68.7, 69.3, 93.0]}, {"atom": "Ga10", "isotope": "Ga-69", "isotropic": -64.1, "principal_values": [-68.0, -63.1, -61.3]}], "localised_orbitals": [{"eV": 1.04, "spin": "down", "filling": 0.0, "share_on_the_near_atoms": 0.7, "largest_shares": {"As1": 0.51}}], "included_correction_for_periodic_images_eV": 0.05}, {"charge": "−2", "net_spin_moment_mu_B": 0, "atoms": [{"atom": "S248", "bonds_angstrom": {"H249": 1.355, "Al182": 2.396, "Al147": 2.468}, "bond_angles_degrees": [79.9, 98.3, 102.9], "iao_charge": -0.21}, {"atom": "H249", "bonds_angstrom": {"S248": 1.355}, "iao_charge": 0.1}, {"atom": "As8", "bonds_angstrom": {"As7": 2.477, "Ga14": 2.513, "In11": 2.663}, "bond_angles_degrees": [95.8, 103.6, 111.2], "iao_charge": -0.16, "iao_charge_in_the_clean_stack": 0.1}, {"atom": "O187", "bonds_angstrom": {"Al189": 1.756, "Al184": 1.763, "Al230": 1.956}, "bond_angles_degrees": [97.0, 108.2, 154.6], "iao_charge": -0.9, "iao_charge_in_the_clean_stack": -0.89}, {"atom": "Al194", "bonds_angstrom": {"O206": 1.686, "O181": 1.746, "O110": 1.767, "O221": 1.897}, "bond_angles_degrees": [97.2, 102.8, 102.9, 110.0, 114.2, 127.7], "iao_charge": 1.35, "iao_charge_in_the_clean_stack": 1.32}], "new_bonds_angstrom": {"Al118–O183": 2.02, "Al147–S248": 2.47, "O167–Al173": 1.95, "Al182–S248": 2.4, "O187–Al230": 1.96, "S248–H249": 1.36}, "broken_bonds_angstrom": {"O187–Al194": 2.65}, "largest_move_of_a_host_atom_angstrom": {"within 5 Å": 1.5, "beyond": 0.68}, "included_correction_for_periodic_images_eV": 0.18}], "hydrogen's_vibrations_in_r²SCAN": {"charge": "0", "stretches_with_only_that_bond's_atoms_moving_per_cm": [{"bond": "S248–H249", "length_angstrom": 1.351, "with_H": {"harmonic": 2571, "anharmonic_fundamental": 2449}, "with_D": {"harmonic": 1846, "anharmonic_fundamental": 1783}}]}, "higher_forms_with_the_passivant": {"charge 0": {"HSE06": [{"eV_higher": 0.18, "net_spin_moment_mu_B": 0, "new_bonds_angstrom": {"As8–S248": 2.3, "In11–S248": 2.67, "Al118–O183": 2.03, "O167–Al173": 1.99, "S248–H249": 1.35}, "broken_bonds_angstrom": {"As8–In11": 4.03}}], "r²SCAN": [{"eV_higher": 0.2, "net_spin_moment_mu_B": 0, "new_bonds_angstrom": {"As8–S248": 2.32, "In11–S248": 2.66, "O167–Al173": 2.22, "S248–H249": 1.36}, "broken_bonds_angstrom": {"As8–In11": 3.98}}]}, "charge −1": {"HSE06": [{"eV_higher": 0.04, "net_spin_moment_mu_B": 1, "new_bonds_angstrom": {"Al118–O183": 1.98, "O167–Al173": 1.95, "Al182–S248": 2.38, "S248–H249": 1.34}}]}, "charge −2": {"r²SCAN": [{"eV_higher": 0.33, "net_spin_moment_mu_B": 0, "new_bonds_angstrom": {"Al182–S248": 2.39, "S248–H249": 1.35}}, {"eV_higher": 0.38, "net_spin_moment_mu_B": 0, "new_bonds_angstrom": {"As8–S248": 2.33, "Al182–S248": 2.45, "S248–H249": 1.35}, "broken_bonds_angstrom": {"As7–As8": 3.61}}]}}, "charges_tried_and_not_held_with_the_passivant": {"r²SCAN": {"−3": "an electron lay in the stack's own empty states, wholly or in part", "−4": "an electron lay in the stack's own empty states, wholly or in part"}}, "run_times": ["r²SCAN relaxation in our DFT code, 6 runs (246 to 247 atoms): 157 to 760 s each on 16 vCPUs (AMD EPYC, Intel Xeon Platinum 8259CL).", "search of the defect's forms with the learned potential PET-MAD, 3 runs (246 to 248 atoms): 114 to 485 s each on 16 vCPUs (AMD EPYC, Intel Xeon).", "r²SCAN single point with a search for lower states in our DFT code, 2 runs (246 to 247 atoms): 108 to 114 s each on 32 vCPUs (AMD EPYC).", "r²SCAN rough single points on the proposed forms in our DFT code, 5 runs (246 to 248 atoms): 63 to 280 s each on 16 vCPUs (AMD EPYC, AMD EPYC 9755, Intel Xeon, Intel Xeon 6975P-C).", "HSE06 relaxation in our DFT code (247 atoms): 280 s on 32 vCPUs (AMD EPYC).", "HSE06 single point with a search for lower states in our DFT code, 3 runs (246 to 247 atoms): 51 to 54 s each on one H200.", "HSE06 relaxation in our DFT code, 2 runs (246 atoms): 22 to 32 s each on one H200.", "HSE06 relaxation in our DFT code, 6 runs (246 to 248 atoms): 24 to 41 s each on one H100.", "HSE06 single point with a search for lower states in our DFT code, 4 runs (246 to 248 atoms): 53 to 59 s each on one H100.", "HISS single point with a search for lower states in our DFT code, 4 runs (246 to 247 atoms): 68 to 86 s each on one H200.", "TASK single point with a search for lower states in our DFT code, 4 runs (246 to 247 atoms): 102 to 262 s each on 32 vCPUs (AMD EPYC).", "r²SCAN relaxation in our DFT code, 30 runs (248 atoms): 15 to 53 s each on one H100.", "relaxations with a learned potential, and not DFT, 6 runs (248 atoms): 8 to 22 s each on one shared H100.", "r²SCAN single point with a search for lower states in our DFT code, 3 runs (248 atoms): 19 to 29 s each on one H100.", "HISS single point with a search for lower states in our DFT code, 3 runs (248 atoms): 69 to 70 s each on one H100.", "TASK single point with a search for lower states in our DFT code, 3 runs (248 atoms): 15 to 19 s each on one H100.", "r²SCAN displacements of hydrogen in our DFT code (248 atoms): 797 s on 16 vCPUs (AMD EPYC 9755)."]}